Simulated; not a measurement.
{"formula": "RhAl4", "space_group": "C2/c", "property": "orbital make-up of the electronic states", "method": {"name": "r²SCAN, with Löwdin's projections of the states", "program": "our DFT code", "known_error": "In our tests on 61 crystals, our DFT code and VASP agreed within 0.05 eV on a centre and 1 point on a share nine times in ten, but another choice of orbitals often changes a share by 10 to 60% of itself, and typically moves a centre by 0.1 eV, or by 0.3 for an early metal's d and 0.7 for a metal's p."}, "notes": ["Our DFT code projects the states on free atoms' orbitals, made orthogonal by Löwdin's method, and our own script averages over energy, so counts and shares are approximate.", "A shell's centre is the mean energy of the middle 80% of its filled states, over all its element's atoms, and its marks are the means around their 10% and 90% points. Its count includes its share of the bonds, so a formally empty shell has one too.", "Energies are from the Fermi level, and states are counted down to −12 eV, or −17 for Al 3p. A shell may have gaps between its marks, so its centre is a mean and needn't be a level. Weight in a distant band can pull a mark far out, and the centre too.", "Densities of states are of both spins, and are converged to about 5%, except beside narrow peaks and in dips. Those at the Fermi level are averaged over about 0.1 eV, so beside a steep edge they take in its tail.", "The rest of the states lies in shells that aren't named, such as most elements' outer s, or in no orbital, as between the atoms. Most metals' empty p shells aren't projected on, so their neighbours' counts and shares take in part of that weight."], "structure": {"cell": {"a": 12.453, "b": 11.983, "c": 8.808, "beta": 133.32}, "sites": [["Rh", "4e", 0, 0.2303, 0.25], ["Rh", "8f", 0.2055, 0.4232, 0.1103], ["Al", "4c", 0.25, 0.25, 0], ["Al", "4e", 0, 0.6256, 0.25], ["Al", "8f", 0.0233, 0.1836, 0.5936], ["Al", "8f", 0.034, 0.4031, 0.4497], ["Al", "8f", 0.0886, 0.0516, 0.218], ["Al", "8f", 0.231, 0.0362, 0.0999], ["Al", "8f", 0.2368, 0.2777, 0.3419]], "relaxed_in": "r²SCAN", "starting_structure": "a calculated one from the Alexandria database"}, "values": {"filled_shells": {"Rh 4d": {"electrons_per_atom": 8.5, "centre_eV": -3.77, "lower_mark_eV": -5.5, "upper_mark_eV": -1.9}, "Al 3p": {"electrons_per_atom": 2.1, "centre_eV": -4.25, "lower_mark_eV": -8.4, "upper_mark_eV": -1.1}}, "states_at_the_fermi_level_per_eV_per_atom": 0.22, "mean_states_per_eV_per_atom_in_ranges_from_the_fermi_level": {"−1.5 to 0 eV": 0.29, "−0.3 to 0 eV": 0.19, "0 to 0.3 eV": 0.26, "0 to 1.5 eV": 0.32}, "shares_at_the_fermi_level_percent": {"Al 3p": 57, "Rh 4d": 16, "the rest": 27}, "states_at_the_fermi_level_per_eV_per_atom_of_its_element": {"Rh 4d": 0.18, "Al 3p": 0.16}}, "ground_state": {"method": "r²SCAN", "program": "our DFT code", "energy_above_hull_meV_per_atom": 68, "magnetic_order": "none"}, "notes_on_the_results": {"notes": ["Within 1.5 eV of the Fermi level the density of states, per eV and atom and averaged over about 0.1 eV, is highest (0.48) at −1.45 eV. Within 1.5 eV of the Fermi level it is lowest (0.18) at −0.30 eV."]}, "run_times": {"this_property": ["Our DFT code, r²SCAN single point with density of states (30 atoms, 6×6×6 k-mesh, 10×10×10 k-mesh for the density of states): 3.9 min on 16 vCPUs (Intel Xeon)."]}}